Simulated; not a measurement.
{"formula": "AuGaSe2", "space_group": "P4_2/m", "property": "Seebeck coefficient against doping and temperature", "of": {"carriers": "holes"}, "method": {"name": "Boltzmann equation at a constant relaxation time, on HSE06's bands with spin–orbit coupling, as our own script fitted them to its levels and r²SCAN's", "program": "The DFT code and BoltzTraP2 26.3.1", "known_error": "In our only tests with gaps over 1 eV in r²SCAN, on three oxides and TiCoSb, whose gaps reach 2.2 eV, it fell short of all 14 measured coefficients, typically by a third."}, "notes": ["BoltzTraP2 interpolated the bands from 203 k-points that symmetry leaves distinct, and misses further points near the edges by about 1 meV.", "Each mass is that of one parabolic band with as many holes and the same conductivity or Seebeck coefficient.", "The values without an axis are for grains of all orientations side by side.", "While one sign of carrier conducts, the coefficient depends on how the relaxation time changes with energy, and not on its length. The second set of values has scattering in proportion to the density of states, which in doped crystals missed measurements by more, nearly always falling short, and sometimes had the wrong sign.", "The highest power factor is sought among the dopings of 10¹⁷ to 10²¹ per cm³ that give the coefficient the carriers' own sign, and leave the Fermi level within 0.5 eV of the gap.", "Doping only moves the Fermi level in the static crystal's bands, which is crude at 10²¹ per cm³. Phonon drag and polarons are left out, and whether the crystal can be so doped or so heated isn't calculated.", "The remaining notes are on the crystal's structure and ground state.", "The gap in r²SCAN+rVV10 is typically 20 to 30% too narrow, by our tests."], "caution": "The crystal's structure or ground state is in some doubt; see the notes after the results.", "values": {"net_doping_per_cm3": [1e+18, 1e+19, 1e+20, 1e+21], "seebeck_coefficient_microvolt_per_K": {"300 K": [505, 309, 134, 40], "600 K": [603, 406, 217, 75], "900 K": [667, 469, 275, 109]}, "seebeck_coefficient_with_scattering_by_density_of_states_microvolt_per_K": {"300 K": [449, 255, 87, -22], "600 K": [538, 341, 153, -3], "900 K": [596, 398, 204, 29]}, "seebeck_coefficient_by_axis_microvolt_per_K": {"a": {"300 K": [510, 315, 140, 51], "600 K": [616, 419, 231, 90], "900 K": [682, 484, 291, 124]}, "c": {"300 K": [501, 305, 128, 24], "600 K": [591, 394, 204, 56], "900 K": [650, 452, 258, 90]}}, "conductivity_over_relaxation_time_1e18_per_ohm_m_s": {"300 K": [0.043, 0.43, 4.0, 27], "600 K": [0.036, 0.36, 3.4, 22], "900 K": [0.027, 0.26, 2.5, 17]}, "conductivity_over_relaxation_time_by_axis_1e18_per_ohm_m_s": {"a": {"300 K": [0.029, 0.29, 2.8, 23], "600 K": [0.026, 0.26, 2.5, 19], "900 K": [0.021, 0.21, 2.0, 15]}, "c": {"300 K": [0.071, 0.7, 6.5, 34], "600 K": [0.056, 0.55, 5.1, 28], "900 K": [0.038, 0.38, 3.6, 22]}}, "fermi_level_below_the_valence_band_top_eV": {"300 K": [-0.09, -0.03, 0.06, 0.25], "600 K": [-0.24, -0.12, 0.02, 0.21], "900 K": [-0.42, -0.24, -0.06, 0.17]}, "conductivity_mass_in_electron_masses": {"300 K": [0.65, 0.66, 0.7, 1.1], "600 K": [0.78, 0.78, 0.83, 1.3], "900 K": [1.1, 1.1, 1.1, 1.6]}, "seebeck_mass_in_electron_masses": {"300 K": [1.1, 1.1, 1.1, 1.3], "600 K": [1.2, 1.2, 1.2, 1.3], "900 K": [1.3, 1.3, 1.3, 1.3]}, "highest_power_factor_over_relaxation_time_1e10_W_per_m_K2_s": {"300 K": 7.3, "600 K": 18, "900 K": 25}, "doping_at_that_power_factor_per_cm3": {"300 K": 1e+20, "600 K": 3e+20, "900 K": 4e+20}, "seebeck_coefficient_at_that_power_factor_microvolt_per_K": {"300 K": 136, "600 K": 152, "900 K": 173}, "gap_of_these_bands_eV": 2.72}, "structure": {"cell": {"a": 5.976, "c": 6.378}, "sites": [["Au", "2c", 0, 0.5, 0], ["Ga", "2e", 0, 0, 0.25], ["Se", "4j", 0.252, 0.1824, 0]], "relaxed_in": "r²SCAN+rVV10", "starting_structure": "a calculated one from the Open Quantum Materials Database"}, "ground_state": {"method": "r²SCAN+rVV10", "program": "dft", "energy_above_hull_meV_per_atom": 81, "magnetic_order": "none"}, "notes_on_the_results": {"notes": ["The bands are r²SCAN's, corrected by a fit to HSE06's own levels at 36 k-points. Near the edges the fit misses a point that is left out of it by about 4 meV, on average.", "The bands have a gap of 2.72 eV, against a gap of 2.09 eV in r²SCAN with spin–orbit coupling.", "Within 0.3 eV of their top, the valence bands have maxima at R (2 valleys) and at X (2 valleys, 0.29 eV lower). Valleys with a barrier of under 15 meV between them count as one.", "The remaining notes are on the crystal's structure and ground state.", "Learned potentials relaxed some other structures of this formula and put them higher, and DFT didn't calculate them, so one may still be lower."]}, "run_times": {"this_property": ["r²SCAN single point, 2 runs (8 atoms): 8 s (36 k-points) and 14 s (200 k-points) on 4 vCPUs (AMD EPYC).", "r²SCAN single point with band energies, 4 runs (8 atoms, 36 k-points): from 9 s (bands at 15 k-points) to 13 s (bands at 33 k-points) on 4 vCPUs (AMD EPYC), summing to 42 s.", "r²SCAN+SOC single point with band energies, 6 runs (8 atoms, 36 k-points): from 10 s (bands at 35 k-points) to 22 s (bands at 62 k-points) on 16 vCPUs, summing to 88 s.", "r²SCAN+SOC single point with band energies (8 atoms, 36 k-points, bands at 6 k-points): 11 s on 4 vCPUs (AMD EPYC).", "Gaussian-process model of a hybrid's correction to the bands, 3 runs: 1 s each on 4 vCPUs (AMD EPYC), summing to 3 s.", "HSE06+SOC single point with band energies, 3 runs (8 atoms, 3×3×3 k-mesh, light settings): from 88 s (bands at 9 k-points) to 1.9 min (bands at 12 k-points) on 16 vCPUs (Intel Xeon), summing to 5.1 min.", "BoltzTraP2, band interpolation and Boltzmann transport (8 atoms, 10 bands, 203 irreducible k-points): 4 s on 4 vCPUs (AMD EPYC).", "BoltzTraP2, band interpolation and search for valleys (8 atoms, 10 bands, 203 irreducible k-points): 3 s on 4 vCPUs (AMD EPYC).", "Together these used 1.8 vCPU-hours."]}}